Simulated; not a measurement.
{"formula": "BiScSe3", "space_group": "R3m", "property": "band gap under pressure", "method": {"name": "r²SCAN+rVV10, from cells of slightly less and more volume with the shape and atoms relaxed, at 0 K", "program": "dft", "known_error": "In our tests of r²SCAN on nine mostly stiff crystals without moments, the gap's dE/d ln V was on average 1.0 eV from the measured one and its dE/dP 7 meV per GPa, though a soft crystal's error per GPa can be many times that."}, "notes": ["Its molecules, chains or layers are only weakly bound to one another, so the modulus, and any slope per GPa, is rough.", "The remaining notes are on the crystal's structure and ground state.", "Without spin–orbit coupling, the gap in r²SCAN+rVV10 of a compound of Pb, Bi or Po can be far wider than the real one, as it is in PbTe and Bi₂Te₃.", "With spin–orbit coupling a gap in r²SCAN+rVV10 is usually too narrow, so it needn't be nearer the real one than the gap without."], "caution": "Some of these results are doubtful; see the notes after them.", "structure": {"cell": {"a": 3.987, "c": 28.801}, "sites": [["Sc", "3a", 0, 0, 0], ["Bi", "3a", 0, 0, 0.2025], ["Se", "3a", 0, 0, 0.3784], ["Se", "3a", 0, 0, 0.6088], ["Se", "3a", 0, 0, 0.8137]], "relaxed_in": "r²SCAN+rVV10", "starting_structure": "a guess, made by putting other elements into a structure that a learned potential had relaxed, and scaling its cell"}, "values": {"gap_slope_with_pressure_meV_per_GPa": null, "gap_slope_with_log_volume_eV": null, "least_direct_gap_slope_with_log_volume_eV": 2.96, "hydrostatic_bulk_modulus_GPa": 34.2}, "ground_state": {"method": "r²SCAN+rVV10", "program": "dft", "energy_above_hull_meV_per_atom": 42, "band_gap_eV": 1.45, "band_gap_with_spin_orbit_eV": 0.54, "magnetic_order": "none"}, "notes_on_the_results": {"notes": ["With 2% less and more volume (steps of 0.02 in ln V), and the shape and atoms relaxed, the pressure changes by +0.75 and −0.61 GPa, which is a bulk modulus of 34.2 GPa. Each 1% of volume changes a by 0.21% and c by 0.58%.", "The r²SCAN+rVV10 gap changes by −94 meV when squeezed and by +58 meV when stretched. Those make no single slope, as the bottom of the conduction bands moves to another k-point when squeezed. The squeezed side alone gives a dE/d ln V of 4.69 eV and the stretched side 2.88, and neither counts as a result.", "The least direct gap changes by −61 meV when squeezed and by +58 meV when stretched, so its dE/d ln V is 2.96 eV and its dE/dP is −86.6 meV per GPa.", "Spin–orbit coupling more than halves the gap in r²SCAN+rVV10, so these values, which leave it out, may be far off."]}, "run_times": {"this_property": ["r²SCAN+rVV10 relaxation in a fixed cell, 7 runs (5 atoms, 392 k-points): from 7 s (1 step) to 19 s (4 steps) on 16 vCPUs (AMD EPYC), summing to 81 s.", "r²SCAN+rVV10 single point with band energies, 3 runs (5 atoms, 100 k-points): from 11 s (bands at 39 k-points) to 12 s (bands at 41 k-points) on 4 vCPUs (AMD EPYC), summing to 35 s.", "Together these used 24 vCPU-minutes."]}}